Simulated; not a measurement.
{"formula": "Y2Ir5B4", "space_group": "Fmmm", "property": "plasma frequency and Fermi velocity", "method": {"name": "r²SCAN", "program": "The DFT code and BoltzTraP2 26.3.1", "known_error": "In our tests on 28 metals, its plasma frequencies missed the measured ones by 13% in the median and were mostly too high, most of all in the magnets Fe and FeSn, at 1.7 and 2.6 times the measured."}, "notes": ["BoltzTraP2 interpolated the bands from 240 irreducible k-points. The sums over the Fermi surface are at 300 K, without spin–orbit coupling. The plasma frequency is Drude's, unscreened. All electrons are taken to have one mean free path λ, which isn't calculated. Correlations that make electrons heavier are left out."], "structure": {"cell": {"a": 5.479, "b": 9.722, "c": 11.366}, "sites": [["Y", "8i", 0, 0, 0.3602], ["Ir", "4a", 0, 0, 0], ["Ir", "8e", 0.25, 0.25, 0], ["Ir", "8f", 0.25, 0.25, 0.25], ["B", "16m", 0, 0.1559, 0.1331]], "relaxed_in": "r²SCAN", "starting_structure": "a calculated one, made by putting other elements into a structure from the Materials Project or the Crystallography Open Database and relaxing it with the learned potential PET-OMat"}, "values": {"plasma_frequency_eV": 3.09, "rms_fermi_velocity_1e5_m_per_s": 4.15, "resistivity_times_mean_free_path_1e-16_ohm_m2": 23.3, "lowest_plasma_frequency_eV": 2.56, "highest_plasma_frequency_eV": 3.89, "resistivity_times_mean_free_path_along_best_axis_1e-16_ohm_m2": 15.9, "resistivity_times_mean_free_path_along_worst_axis_1e-16_ohm_m2": 30.4}, "ground_state": {"method": "r²SCAN", "program": "dft", "energy_above_hull_meV_per_atom": 0, "magnetic_order": "none"}, "notes_on_the_results": {"notes": ["The plasma frequency is 3.89 eV along b, 2.65 along a and 2.56 along c, with a root mean square of 3.09. On their own k-mesh, these sums have 0.29 states per eV and atom at the Fermi level.", "The resistivity times λ is 15.9 × 10⁻¹⁶ Ω m² along b, 30.2 along c and 30.4 along a, with a harmonic mean of 23.3."]}, "run_times": {"this_property": ["r²SCAN single point with band energies, 3 runs (11 atoms, 7×7×7 k-mesh): from 8 s (bands at 99 k-points) to 14 s (bands at 320 k-points) on 16 vCPUs (AMD EPYC), summing to 31 s.", "BoltzTraP2, band interpolation and Boltzmann transport, 2 runs (11 atoms, 4 bands): 4 s (99 irreducible k-points) and 5 s (240 irreducible k-points) on 4 vCPUs (AMD EPYC).", "Together these used 8.9 vCPU-minutes."]}}